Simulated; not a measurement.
{"formula": "ScMg", "space_group": "Pmmn", "property": "electric field gradients and quadrupole couplings", "method": {"name": "r²SCAN", "program": "dft", "known_error": "In our tests on 74 crystals, none a known magnet or with a U, 83 quadrupole couplings lay typically 10% from the measured ones, but small ones can be far off, and in four salts with nearly degenerate d orbitals Fe's Mössbauer splittings were mostly 1.6 to 3 times too large."}, "notes": ["The gradients are for atoms at rest. Vzz is the tensor's principal value of largest size. A coupling is the size of eQVzz/h, for the isotope's tabulated quadrupole moment Q (Stone, IAEA, INDC(NDS)-0833, 2021). A site's number counts its element's sites in the structure's order.", "The gradients are those of the magnetic state, whose order, uneven filling of the orbitals or slight distortion can give a site a gradient or an asymmetry that the structure's symmetry forbids. Where it makes a site's atoms differ, the largest is given. An NQR line leaves out the hyperfine field of that order, which would split it."], "caution": "Some of these results are doubtful; see the notes after them.", "structure": {"origin_choice": 2, "cell": {"a": 3.405, "b": 5.145, "c": 10.777}, "sites": [["Sc", "2a", 0.25, 0.25, 0.0355], ["Sc", "2b", 0.25, 0.75, 0.2242], ["Mg", "2a", 0.25, 0.25, 0.5219], ["Mg", "2b", 0.25, 0.75, 0.7163]], "relaxed_in": "r²SCAN", "starting_structure": "a calculated one from the Open Quantum Materials Database"}, "values": {"sites": {"Sc1": {"Vzz_1e21_V_per_m2": -1.57, "asymmetry": 0.69, "Vzz_axis": "along a (towards a neighbouring Sc)", "isotope": "45Sc", "quadrupole_coupling_size_MHz": 8.38, "highest_NQR_line_MHz": 1.7}, "Sc2": {"Vzz_1e21_V_per_m2": 1.63, "asymmetry": 0.35, "Vzz_axis": "along b", "isotope": "45Sc", "quadrupole_coupling_size_MHz": 8.68, "highest_NQR_line_MHz": 1.84}, "Mg1": {"Vzz_1e21_V_per_m2": -0.4, "asymmetry": 0.58, "isotope": "25Mg", "quadrupole_coupling_size_MHz": 1.91, "highest_NQR_line_MHz": 0.541}, "Mg2": {"Vzz_1e21_V_per_m2": 0.32, "asymmetry": 0.48, "isotope": "25Mg", "quadrupole_coupling_size_MHz": 1.53, "highest_NQR_line_MHz": 0.442}}}, "ground_state": {"method": "r²SCAN", "program": "dft", "energy_above_hull_meV_per_atom": 14, "magnetic_order": "ferromagnetic", "kind_of_order_is_decided_in_this_method": false}, "notes_on_the_results": {"notes": ["At Mg1 and Mg2, a coarser mesh of k-points may change the gradient by up to a quarter, or by 0.04 × 10²¹ V/m² where it is small.", "The remaining notes are on the crystal's structure and ground state.", "The crystal lies 14 meV per atom above another structure of this formula, one from the Materials Project in space group Pm-3m.", "The magnetic order is undecided, since the lowest states are too close to rank with confidence. DFT often gives a metal weak moments that the real one lacks, so this one's may not be real."]}, "run_times": {"this_property": ["r²SCAN single point with electric field gradients, 2 runs (8 atoms, spin-polarised): 23 s (1,008 k-points) and 85 s (2,160 k-points) on 16 vCPUs."]}}